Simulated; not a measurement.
{"step": "CHNH2* → CNH2* + H*", "face": "Mo(321)", "about": "Part of a network of reactions for the thermal atomic layer deposition of Mo on itself. The slab was cut from the crystal at rev-vdW-DF2's lattice (a = 3.149 Å), and is 8.2 Å thick, with its lowest 45% of atoms held. It has narrow (110) terraces, between close-packed steps. In rev-vdW-DF2's tests of this slab with Cl, CO and an adatom, a finer k-mesh than the energies' moved an energy of adsorption by up to 0.02 eV (0.9%), a wider cell (where the site was the same) by 0.010 eV (0.5%), and more held layers by 0.007 eV (0.4%), where the percentages are of those energies' mean size.", "method": "Plane-wave PAW DFT in our DFT code. rev-vdW-DF2 made the structures and vibrations, from starts that learned potentials proposed, and r²SCAN+rVV10, optB88-vdW and RPBE are single points on those structures. optB88-vdW is close kin to rev-vdW-DF2, so their agreement shows little, and RPBE has no dispersion, so it binds large fragments too weakly. A star marks what is adsorbed. Each fragment is alone in its cell on a clean face, where a film that grows is crowded and rough. Energies are electronic, with no zero-point energy unless they say so. The slab is Mo66, with its lowest 30 atoms held, in a cell of 1.11 nm² by 25 Å, with a dipole correction. Its k-mesh is 2×2 shifted for structures and 3×3 for energies, which are extrapolated from a Gaussian smearing of 0.2 eV. Each energy had a search for lower electronic states. rev-vdW-DF2's also tested for a magnet, and the other methods have spin only where it found one. Wavenumbers are with the slab held still, so by the reduced mass the stretch of a bond to one of its atoms is too low, by up to about half where that atom is much the lighter. Reactants and products are each at their lowest found, and apart, from runs that aren't among those timed here. Atoms count as bonded within 1.22 times the sum of their covalent radii plus 0.1 Å, and hollows of different stacking aren't told apart.", "search": "The learned potential PET-MAD began 18 scans and 40 guesses with the bonds half made, and refined the lowest, which it also tried at 24 other places. Another learned potential climbed from 32 copies of the lowest tops. DFT tried 3 of the lowest paths, and a lower one may exist. Moves between sites and conformers are taken to be faster than the step. One calculator jumped between all these structures, which is the likely cause of any warning on its trajectory's energy.", "known_errors": ["Against 15 barriers of small molecules on Ru, Rh, Ir and NiAl, derived from measurements (three are those of functionals that match molecular beams, one of them RPBE), the mean absolute error was 0.41 eV (46% of the mean size) in rev-vdW-DF2, 0.50 (55%) in r²SCAN+rVV10, 0.35 (39%) in optB88-vdW and 0.16 (18%) in RPBE. On average rev-vdW-DF2 put the 7 from the gas 0.56 eV (77%) too low, the 5 splittings on the surface 0.29 eV (31%) too low and the 3 recombinations 0.28 eV (22%) too high. In rev-vdW-DF2, 29 differences between them of over 0.2 eV (0.87 on average) were 58% off, and 86% had the right sign. So rev-vdW-DF2 missed our pass mark (0.2 eV and 25%, with differences under 50% off and 85% right in sign). RPBE met it. Trends between faces are barely tested. No measured case had a halogen, a precursor or a large ligand, or was on Mo or a silicide.", "A random 162 steps were searched again on PET-MAD alone, about three times as hard and from another seed. In rev-vdW-DF2 its top was over 0.1 eV lower (about 14% of a typical barrier) in 24, and that much higher in 11. Only 10 of the lower ones were converged saddles that lead to the products, and those were at most 0.5 eV lower.", "As a test of the program alone, VASP made r²SCAN+rVV10 single points on the same structures for 1099 steps of smaller fragments without spin. Its barriers differed from our DFT code's by a mean 0.004 eV (0.6% of their mean size), and by at most 0.03."], "outcome": "The top is a saddle that was converged on DFT's forces, with a negative curvature along its mode. DFT relaxations from its two sides gave the structures before and after it. Those could stop at 0.05 eV/Å, so either may be a shelf and no true minimum.", "top_above_the_reactants_eV": {"rev-vdW-DF2": 0.36, "r²SCAN+rVV10": 0.35, "optB88-vdW": 0.48, "RPBE": 0.62, "range": "0.27 eV, 60% of their mean size (0.13 eV without RPBE)"}, "reaction_energy_eV": {"rev-vdW-DF2": -0.78, "r²SCAN+rVV10": -0.88, "optB88-vdW": -0.7, "RPBE": -0.57, "range": "0.31 eV, 42% of their mean size (0.18 eV without RPBE)", "signs": "agree"}, "rates": {"about": "By transition-state theory, at kT/h over the highest in free energy of the top and the two sides, with no tunnelling, diffusion or count of equivalent paths. Where two fragments meet, a constant is per site, and is to be multiplied by both coverages. The adsorbate's atoms vibrate harmonically on a rigid slab, with imaginary modes and those under 50 cm⁻¹ raised to that, which understates the entropy of what is loosely bound.", "°C": [200, 300, 400], "forward": {"rev-vdW-DF2_zero_point_change_to_the_top_eV": -0.15, "rev-vdW-DF2_prefactor_over_the_top_at_300_°C_per_s": "5.9e+12", "log10_rate_constant_per_s": {"rev-vdW-DF2": [10.4, 10.9, 11.2], "r²SCAN+rVV10": [10.6, 11.0, 11.3], "optB88-vdW": [9.2, 9.9, 10.4], "RPBE": [7.7, 8.6, 9.3], "range": [2.9, 2.4, 2.0], "range_without_RPBE": [1.4, 1.1, 0.9]}}, "backward": {"rev-vdW-DF2_zero_point_change_to_the_top_eV": -0.04, "rev-vdW-DF2_prefactor_over_the_top_at_300_°C_per_s": "1.0e+13", "log10_rate_constant_per_s": {"rev-vdW-DF2": [1.1, 3.2, 4.7], "r²SCAN+rVV10": [0.2, 2.5, 4.1], "optB88-vdW": [0.8, 3.0, 4.5], "RPBE": [0.6, 2.8, 4.4], "range": [0.9, 0.7, 0.6], "range_without_RPBE": [0.9, 0.7, 0.6]}}}, "in_rev-vdW-DF2": {"apart": {"CHNH2*": "C to 2 Mo; N to 1 Mo", "CNH2*": "C to 4 Mo; N to 1 Mo", "H*": "H to 2 Mo"}, "along_the_path": {"before": {"eV_against_the_top_on_the_structures_mesh": -0.01, "parting_C1–H2_Å": 1.25, "bonded": "C to 4 Mo; H to 1 Mo; N to 1 Mo"}, "top": {"eV_against_the_top_on_the_structures_mesh": 0.0, "parting_C1–H2_Å": 1.38, "bonded": "C to 4 Mo; H to 1 Mo; N to 1 Mo"}, "after": {"eV_against_the_top_on_the_structures_mesh": -0.95, "parting_C1–H2_Å": 2.77, "bonded": "C to 4 Mo; H to 3 Mo; N to 1 Mo"}}, "at_the_top": {"bonds_to_the_slab_Å": {"C1–Mo(s)": [2.15, 2.15, 2.44, 2.58], "H2–Mo(s)": [1.84], "N3–Mo(s)": [2.29]}, "own_bonds_Å": {"C1–H2": 1.38, "C1–N3": 1.46, "N3–H4": 1.03, "N3–H5": 1.03}, "bader_charge_e": -0.91, "bader_charges_e": {"C1": -0.43, "H2": -0.15, "N3": -1.06, "H4": 0.36, "H5": 0.37}, "work_function_eV": {"clean": 4.45, "with_it": 3.99}, "d_band_centre_of_the_bonded_atoms_when_clean_eV": -0.2, "largest_move_of_a_slab_atom_Å": 0.12, "wavenumbers_cm-1": "464i 149 187 363 371 518 559 583 891 1044 1104 1539 1595 3267 3350", "structure_Å": "C1 0.00 0.00 0.27; H2 0.63 1.12 0.77; N3 -0.42 -0.68 1.49; H4 -1.12 -0.16 2.03; H5 0.37 -0.93 2.10; Mo(s) -1.24 0.34 -1.45; Mo(s) 0.80 -1.55 -1.43; Mo(s) 1.73 0.84 -0.69; Mo(s) -1.16 -2.30 0.05"}}, "run_times": ["a search for a fragment's poses with the learned potential PET-MAD (71 atoms): 91 s on 16 vCPUs (AMD EPYC).", "a search for a step's saddles with the learned potential PET-MAD (71 atoms): 255 s on 16 vCPUs (AMD EPYC).", "rev-vdW-DF2 search for a saddle and its ends in our DFT code, with the learned potential PET-MAD choosing the steps (71 atoms): 664 s on 16 vCPUs (AMD EPYC).", "rev-vdW-DF2 relaxation of a slab in our DFT code (66 atoms): 29 s on 16 vCPUs (AMD EPYC).", "rev-vdW-DF2 single point on a slab in our DFT code, with a search for lower electronic states, 3 runs (66 to 71 atoms): 16 to 417 s each on 16 vCPUs (AMD EPYC).", "r²SCAN+rVV10 single point on a slab in our DFT code, with a search for lower electronic states, 2 runs (66 to 71 atoms): 117 to 167 s each on 16 vCPUs (AMD EPYC).", "optB88-vdW single point on a slab in our DFT code, with a search for lower electronic states, 2 runs (66 to 71 atoms): 36 to 51 s each on 16 vCPUs (AMD EPYC).", "RPBE single point on a slab in our DFT code, with a search for lower electronic states, 2 runs (66 to 71 atoms): 34 to 61 s each on 16 vCPUs (AMD EPYC).", "searches for saddles and their ends with a learned potential, and not DFT (71 atoms): 16 s on one shared H100.", "rev-vdW-DF2 force constants of an adsorbate by finite differences in our DFT code (71 atoms): 481 s on 16 vCPUs (AMD EPYC)."]}